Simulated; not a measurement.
{"formula": "Mg3FeO4", "space_group": "Fmmm", "property": "altermagnetism and spin splitting", "method": {"name": "r²SCAN+U (U = 2.5 eV on Fe)", "program": "dft", "known_error": "Its classing of a given order agreed with a second analysis for all 137 antiferromagnets in our tests, so it is as sure as the calculated order and structure."}, "notes": ["The remaining notes are on the crystal's structure and ground state.", "In our tests on oxides, the gap in r²SCAN with a U missed measured ones by 0.5 eV on average, and was about as often too wide as too narrow.", "r²SCAN+U can choose the wrong magnetic order, or give one to a crystal that really has none.", "With a U, an order of the d orbitals can distort a crystal far more than it really does."], "caution": "The crystal's structure or ground state is in some doubt; see the notes after the results.", "structure": {"cell": {"a": 5.96, "b": 6.007, "c": 8.554}, "sites": [["Mg", "4a", 0, 0, 0], ["Mg", "8f", 0.25, 0.25, 0.25], ["Fe", "4b", 0, 0, 0.5], ["O", "8e", 0.25, 0.25, 0], ["O", "8i", 0, 0, 0.2418]], "relaxed_in": "r²SCAN+U (U = 2.5 eV on Fe)", "starting_structure": "a calculated one from the Alexandria database"}, "values": {"is_altermagnet": false, "largest_spin_moment_within_a_sphere_μB": 3.43}, "ground_state": {"method": "r²SCAN+U", "program": "dft", "energy_above_hull_meV_per_atom": 14, "magnetic_order": "antiferromagnetic"}, "notes_on_the_results": {"notes": ["In the calculated order, spins are opposed in all of the Fe–Fe pairs at 4.23 Å and in half at 5.22 Å. The real crystal's pattern can be another.", "It isn't an altermagnet, since a translation takes one spin's atoms to the other's, which makes the two spins' bands the same at every k-point. None of the orders that were searched is one.", "The remaining notes are on the crystal's structure and ground state.", "The crystal's structure is within 0.1 Å of space group I4/mmm.", "The crystal's relaxation began in space group I4/mmm with 8 atoms in the primitive cell, and didn't keep that symmetry.", "The lowest calculated mixture of competing phases rests on the fitted energy of Fe, with which that metal's compounds are usually off by 0.1 eV for each of its atoms, and seldom by over 0.3. Alloys and other metal-rich compounds of Fe are left out in r²SCAN+U, and one of them might lower the mixture."]}}